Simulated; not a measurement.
{"title": "A matched pair for the selective deposition of W: WCl₅, with aniline as the inhibitor, on TiN(100) and on Al₂O₃", "precursor": "WCl₅ [tungsten pentachloride]", "inhibitor": "aniline", "co-reactant": "H₂ [hydrogen]", "series": ["Selective deposition: each precursor, after aniline, on two surfaces. The first is bare TiN(100), and the second is amorphous Al₂O₃ with 7.2 OH per nm²", "Selective deposition: WCl₅ [tungsten pentachloride], after each inhibitor, on two surfaces. The first is bare TiN(100), and the second is amorphous Al₂O₃ with 7.2 OH per nm²"], "method": "Plane-wave PAW DFT, on periodic slabs. Learned potentials quenched any glass and proposed the poses and paths, and r²SCAN+rVV10 refined the lowest, so it gives the structures, bond lengths and charges. The other functionals' energies are single points on those structures, with hybrids only where the slab has a gap. A lower pose or path may exist, and only a few sorts of first reaction were searched. On a layer those were up to three sorts at what is left of the surface, and one attack on the inhibitor.", "known_errors": "Such calculations failed our test of whether they predict a measured selectivity. A kinetic rule, which we fixed beforehand, turned their energies into a call of growth on one surface, on the other, or with no selectivity. It was right for 22 of 50 published cases (44%), where always saying “no selectivity” is right for 25. Of the 25 selective cases it got 6 and had 3 backwards, and it called 9 of the other 25 selective. Where all the functionals agreed it was right for 19 of 38. On 24 further cases it got 11, as does that same guess. This tests the slabs, the energies and that rule together, and says nothing of any one energy's accuracy. The simpler comparisons of rates that are given here weren't tested themselves, and neither they nor the methods' agreement should be read as a forecast of whether or where a film grows. Each surface is one small, ideal patch, which is taken to stay as it is. A rate is that of the most reactive site that was found, however scarce, so a face with few such sites can seem as reactive as one with many. Steps, grain boundaries, dirt, later reactions, the precursor's decomposition in the gas and the growth of nuclei are left out, so a ratio of first steps' rates isn't a film's selectivity. This method's transition states missed our check against measurements: r²SCAN+rVV10 put 18 of 19, mostly of small molecules on silicon and metals, lower against the gas than experiments do, and was off by 0.38 eV on average (76% of their mean size, or 3.7 decades in a rate at 250 °C), and rev-vdW-DF2 by 0.30 eV (59%). A second check judged r²SCAN+rVV10's mean errors by pass marks that we fixed beforehand. Its measurements are mostly of small molecules, and its desorptions mostly of weakly bound ones, near 200 K. The 55 free-energy barriers to desorption from metals were 22% off, mostly too high, which passes, but is no better than guessing one value for all (rev-vdW-DF2 was 30% off, mostly too low, and misses). Without Au and Ag r²SCAN+rVV10's error is 32%, which would miss. The 31 on bare oxides and graphite were 18% off, which passes (rev-vdW-DF2 was 29% off, and misses). The 20 prefactors of desorption were 1.5 decades off, mostly too high, which only just passes, but is no better than guessing one value for all. The 16 free-energy barriers to a first reaction on metals were 26% off, mostly too low, which misses (rev-vdW-DF2 was 26% off, mostly too low, and misses). The 14 free-energy barriers to a layer's decomposition on metals were 51% off, mostly too high, which misses, and is no better than guessing one value for all (rev-vdW-DF2 was 50% off, and misses). The worst was four times too high, in a perfect layer that left its fragments no free site, and 3 more layers gave no value. The 10 chances that a precursor reacts at a collision were 4.2 decades off, too high in 8, which misses, and is no better than guessing one value for all (rev-vdW-DF2 was 4.0 decades off, too high in 8, and misses). About half of those references are our estimates from the dose that saturates a face, whereas the calculation is for its best site. The 12 chances that H₂ or CH₄ reacts at a collision with a metal were 1.6 decades off, too high in 12, which passes (rev-vdW-DF2 was 1.0 decades off, too high in 10, and passes). The 43 full layers' densities were 27% off, which misses. On metals the outcome was right for 42 of 43 molecules that react on heating, and 18 of 27 that leave whole, which misses. Another 5 of its slowest cases hadn't ended. No rate was checked for a precursor of Mo, Ru or Hf, on a native oxide, or for any precursor on a layer. The Al₂O₃ slab isn't in its lowest form. The values here count from the slab as it was prepared, unless they say otherwise.", "definitions": "Energies are electronic ones, in eV, with no zero-point term. A binding energy, a top and a reaction energy count from the surface and the molecule apart, and are negative where they lie lower. A reaction's top is its highest saddle, or what stands in for one, and its products may lie higher still. Its barrier is that top above the whole molecule's bound state, as it's given. No barrier was searched between that state and the gas or a path's start, so the desorption barrier is taken as the binding's size. A reaction's values are those of the site where its path was followed, and its product may lie lower at another. A table of the fastest reaction's rates takes each method's own fastest at each temperature. But on a layer each reaction's way in from the gas was followed too, and gives the top where it's the harder step. A layer's loss counts from the intact layer, with any co-reactant apart. It's that of one of the better-held molecules, so a weaker one may go sooner, and the last ones later. A method that has no value for it is given r²SCAN+rVV10's in the fates. Those and the uptakes are a freshly dosed layer's, before any co-reactant. A star marks what is bound to the surface, and ·H a molecule or ligand that has taken up a hydrogen.", "rates": {"about": "Rates are by transition-state theory, from each named method's energies on r²SCAN+rVV10's structures, with a value for each temperature. The spread is the range of the methods' logarithms. rev-vdW-DF2 and optB88-vdW are close kin, so their agreement shows little. Gases are ideal, with their translation, rigid rotation, symmetry number and spin. Calculated vibrations are r²SCAN+rVV10's harmonic ones, of the whole molecule and of the surface's light atoms that it engages. A small imaginary one counts as real, and any under 50 cm⁻¹ is raised to that. Vibrations from the clean face are r²SCAN+rVV10's harmonic ones for the same sort of state without the inhibitor, so they leave out any entropy that crowding takes. Estimated vibrations come from a rule of ours, which turns a gas's rigid motions into soft vibrations and is fitted to calculated ones, so their prefactors are only typical ones. On 919 calculated states, most of them outside that fit, it misses the free energy's thermal part by 12% on average (about 13-fold in a rate at 280 °C), and by far more with bulky ligands, so it's shifted to match a like calculated state where there is one. Every site is taken to cover 0.2 nm², to match the calculated one, to ignore its neighbours and to trap each molecule that strikes it while it's empty. Desorption follows from that by detailed balance. “At once” marks a constant over kT/h, about 10¹³ s⁻¹, where this theory fails and no spread is given. A reaction's rate is how fast an unreacted site is converted for good, if that were its only reaction. A product can fall back until its by-product leaves, or until a further step uses it up, which is assumed to take a second. Only the time that a site spends unreacted is counted, so a rate can exceed that step's. A layer's group that leaves as a molecule counts as lost only once it's in the gas. An H atom that splits off an arriving molecule on a metal is assumed not to return. The rate includes the wait for a molecule, so it can't exceed the collisions, and methods that all reach that limit may still differ on the barrier. Tunnelling, other conformers and a weakly bound molecule's free gliding are left out, so the spread isn't the whole error. These are single steps on an ideal face, and not rates of growth.", "celsius": [250, 400, 550], "pressures_Pa": {"precursor": 10, "inhibitor": 100, "co-reactant": 100}}, "surfaces": {"TiN(100)": {"is": "bare TiN(100)", "work_function_eV": {"r²SCAN+rVV10": 2.79}}, "Al₂O₃": {"is": "amorphous Al₂O₃ with 7.2 OH per nm²", "note": "This is one patch of 1.1 nm² of one glass, whose sites differ from each other and from other patches'.", "slab's_band_edges_from_the_vacuum_eV": {"r²SCAN+rVV10": {"highest_filled": -6.72, "lowest_empty": -2.14}, "HSE06-D3(BJ)": {"highest_filled": -7.6, "lowest_empty": -1.92}}}}, "precursor_on_the_clean_surfaces": {"TiN(100)": {"cell": "1.16 nm², 104 atoms before the gas, 3×3 k-points and 510 eV", "whole_molecule": {"held_by": "1 bond between its W and the face's N and 4 bonds between its Cl and the face's Ti", "shortest_distances_Å": {"its W to the face's N": 2.14, "its Cl to the face's Ti": 2.42}, "its_most_stretched_bond": "W–Cl, by 9%", "bader_charge_of_the_bound_molecule_e": -1.29, "binding_energy_eV": {"r²SCAN+rVV10": -5.82, "rev-vdW-DF2": -5.18, "optB88-vdW": -5.33, "spread": "0.64 eV (11%)"}, "vibrations": "calculated", "desorption": {"log10_prefactor_per_second_at_400_C": 19.2, "log10_rate_constant_per_second": {"r²SCAN+rVV10": [-35.5, -23.3, -15.6], "rev-vdW-DF2": [-29.3, -18.5, -11.6], "optB88-vdW": [-30.8, -19.7, -12.6], "spread": [6.2, 4.8, 4.0]}}}, "fastest_reaction_by_r²SCAN+rVV10_at_400_C": {"equation": "WCl₅ → WCl₄* + Cl*", "doubts": ["Some of these results are doubtful; see the notes after them."], "sort": "scission of its W–Cl bond", "lengths_at_its_top_Å": {"W–Cl, parting": 3.32}, "bader_charge_of_the_gas's_atoms_at_its_end_e": -1.61, "reaction_energy_eV": {"r²SCAN+rVV10": -5.9, "rev-vdW-DF2": -5.25, "optB88-vdW": -5.43, "spread": "0.65 eV (11%)"}, "vibrations": "calculated", "log10_prefactor_per_second_at_400_C": 12.8, "notes_on_the_results": {"doubts": ["By r²SCAN+rVV10 at 400 °C its product mostly falls back, so its rate rests on the assumed further step, and would be higher if that is quicker."]}}}, "Al₂O₃": {"cell": "1.11 nm², 111 atoms before the gas, 1×1 k-points and 540 eV", "doubts": ["Some of these results are doubtful; see the notes after them."], "whole_molecule": {"held_by": "1 bond between its W and the face's O and 4 hydrogen bonds between its Cl and the face's H", "shortest_distances_Å": {"its W to the face's O": 1.79, "its Cl to the face's H": 2.18}, "its_most_stretched_bond": "W–Cl, by 13%", "bader_charge_of_the_bound_molecule_e": -0.5, "binding_energy_eV": {"r²SCAN+rVV10": -2.66, "rev-vdW-DF2": -2.24, "optB88-vdW": -2.47, "HSE06-D3(BJ)": -2.87, "ωB97M-V": -2.92, "spread": "0.68 eV (26%)"}, "vibrations": "calculated", "desorption": {"log10_prefactor_per_second_at_400_C": 18.2, "log10_rate_constant_per_second": {"r²SCAN+rVV10": [-5.6, -0.3, 3.0], "rev-vdW-DF2": [2.8, 5.6], "optB88-vdW": [4.2], "HSE06-D3(BJ)": [-7.7, -1.9, 1.7], "ωB97M-V": [-8.2, -2.3, 1.4]}}}, "fastest_reaction_by_r²SCAN+rVV10_at_400_C": {"equation": "O–H* + WCl₅ → O–WCl₄* + HCl", "doubts": ["Some of these results are doubtful; see the notes after them."], "sort": "exchange of its Cl with the face's O–H", "lengths_at_its_top_Å": {"O–H, parting": 1.29, "H–Cl, forming": 1.49, "W–O, forming": 1.86}, "reaction_energy_with_the_by_product_in_the_gas_eV": {"r²SCAN+rVV10": -1.63, "rev-vdW-DF2": -1.47, "optB88-vdW": -1.64, "HSE06-D3(BJ)": -1.86, "spread": "0.39 eV (24%)"}, "desorption_barrier_of_the_by_product_eV": {"r²SCAN+rVV10": 0.49, "rev-vdW-DF2": 0.42, "optB88-vdW": 0.5, "HSE06-D3(BJ)": 0.5, "spread": "0.08 eV (16%)"}, "vibrations": "calculated", "log10_prefactor_per_second_at_400_C": 13.6, "notes_on_the_results": {"doubts": ["Another proposed path, which might be lower, came to nothing in DFT."]}}, "other_reactions": [{"equation": "WCl₅ → WCl₄* + Cl*", "doubts": ["Some of these results are doubtful; see the notes after them."], "r²SCAN+rVV10": {"reaction_energy_eV": -1.82}, "notes_on_the_results": {"doubts": ["At 400 °C its product mostly falls back.", "Its product is only a shoulder just past the saddle, and no settled form of it was found.", "Its top has no imaginary vibration among the atoms that were moved, so it's very flat, or needs more of the face to move."]}}], "notes_on_the_results": {"doubts": ["2 of the face's protons moved to, or well towards, another atom under the bound molecule. The binding includes that, and no barrier to it was searched for."]}}}, "inhibitor_on_the_clean_surfaces": {"TiN(100)": {"cell": "1.16 nm², 104 atoms before the gas, 3×3 k-points and 510 eV", "whole_molecule": {"held_by": "1 bond between its N and the face's Ti", "shortest_distances_Å": {"its N to the face's Ti": 2.37}, "bader_charge_of_the_bound_molecule_e": -0.05, "binding_energy_eV": {"r²SCAN+rVV10": -1.35, "rev-vdW-DF2": -1.16, "optB88-vdW": -1.31, "spread": "0.19 eV (14%)"}, "vibrations": "calculated", "desorption": {"log10_prefactor_per_second_at_400_C": 17.4, "log10_rate_constant_per_second": {"r²SCAN+rVV10": [5.7, 8.3, 9.9], "rev-vdW-DF2": [7.5, 9.7, 11.1], "optB88-vdW": [6.0, 8.6, 10.2], "spread": [1.8, 1.4, 1.2]}}}, "fastest_reaction_by_r²SCAN+rVV10_at_400_C": {"equation": "aniline → NHPh* + H*, by N–H scission, with the H going to the face's N", "doubts": ["Some of these results are doubtful; see the notes after them."], "sort": "scission of its N–H bond at the face's N", "lengths_at_its_top_Å": {"N–H, parting": 1.37, "H–N, forming": 1.25}, "bader_charge_of_the_gas's_atoms_at_its_end_e": -0.31, "reaction_energy_eV": {"r²SCAN+rVV10": -0.71, "rev-vdW-DF2": -0.42, "optB88-vdW": -0.57, "spread": "0.29 eV (41%)"}, "vibrations": "calculated and estimated", "log10_prefactor_per_second_at_400_C": 12.8, "notes_on_the_results": {"doubts": ["By r²SCAN+rVV10 at 400 °C its H could return within a second, so its rate holds only if that H is carried off."]}}, "other_reactions": [{"equation": "aniline → C₆H₆N* + H*, by C–H scission, on the face's metal atoms", "doubts": ["Some of these results are doubtful; see the notes after them."], "r²SCAN+rVV10": {"reaction_energy_eV": -0.55}, "notes_on_the_results": {"doubts": ["Its reaction energy is that of a lower form of the product, to which no way was calculated."]}}, {"equation": "aniline → C₆H₆N* + H*, by C–H scission, with the H going to the face's N", "r²SCAN+rVV10": {"reaction_energy_eV": -0.03}, "notes_on_the_results": {"doubts": ["At 400 °C its product mostly falls back."]}}]}, "Al₂O₃": {"cell": "1.11 nm², 111 atoms before the gas, 1×1 k-points and 540 eV", "whole_molecule": {"held_by": "1 bond between its N and the face's Al", "shortest_distances_Å": {"its N to the face's Al": 2.1}, "its_most_stretched_bond": "N–C, by 3%", "bader_charge_of_the_bound_molecule_e": 0.04, "binding_energy_eV": {"r²SCAN+rVV10": -1.44, "rev-vdW-DF2": -1.32, "optB88-vdW": -1.52, "HSE06-D3(BJ)": -1.51, "ωB97M-V": -1.55, "spread": "0.23 eV (16%)"}, "vibrations": "calculated", "desorption": {"log10_prefactor_per_second_at_400_C": 17.8, "log10_rate_constant_per_second": {"r²SCAN+rVV10": [5.4, 8.2, 10.0], "rev-vdW-DF2": [6.6, 9.1, 10.7], "optB88-vdW": [4.7, 7.6, 9.5], "HSE06-D3(BJ)": [4.8, 7.7, 9.6], "ωB97M-V": [7.5, 9.3]}}}, "fastest_reaction_by_r²SCAN+rVV10_at_400_C": {"equation": "OH* + aniline → NHPh* + H₂O", "sort": "condensation of its N–H with the face's O–H group", "lengths_at_its_top_Å": {"N–H, parting": 1.31, "H–O, forming": 1.21, "Al–N, forming": 1.96}, "reaction_energy_with_the_by_product_in_the_gas_eV": {"r²SCAN+rVV10": 0.28, "rev-vdW-DF2": 0.31, "optB88-vdW": 0.21, "HSE06-D3(BJ)": 0.16, "ωB97M-V": 0.24, "spread": "0.15 eV (54%)"}, "the_same_with_the_product_settled_to_a_lower_form_which_the_rates_do_not_use_eV": {"r²SCAN+rVV10": 0.14, "rev-vdW-DF2": 0.18, "optB88-vdW": 0.05, "HSE06-D3(BJ)": -0.06, "ωB97M-V": 0.05, "spread": "0.24 eV (171%)"}, "desorption_barrier_of_the_by_product_eV": {"r²SCAN+rVV10": 0.61, "rev-vdW-DF2": 0.57, "optB88-vdW": 0.6, "HSE06-D3(BJ)": 0.6, "ωB97M-V": 0.57, "spread": "0.04 eV (7%)"}, "vibrations": "calculated", "log10_prefactor_per_second_at_400_C": 12.6}, "other_reactions": [{"equation": "aniline → NHPh* + H*, by N–H scission", "r²SCAN+rVV10": {"reaction_energy_eV": -0.71}, "notes_on_the_results": {"doubts": ["At 400 °C its product mostly falls back."]}}]}}, "inhibitor_layers": {"TiN(100)": {"form": "a layer of C₆H₆N from aniline, held by N–Ti bonds (aniline → C₆H₆N* + ½ H₂)", "doubts": ["Some of these results are doubtful; see the notes after them."], "molecules_in_the_cell": 8, "height_Å": 6.5, "bonds_to_the_face": {"N–Ti": {"for_each_molecule": 1.0, "mean_Å": 1.97}}, "share_of_the_face_hidden_from_above": 0.92, "widest_opening_from_above_Å": 0.9, "widest_opening_with_one_missing_Å": 2.0, "energy_of_adding_the_first_eV": {"r²SCAN+rVV10": -1.27, "rev-vdW-DF2": -0.99, "optB88-vdW": -1.19, "spread": "0.28 eV (22%)"}, "loss_by_H₂": {"equation": "C₆H₆N* + H₂ → aniline + H*", "note": "In r²SCAN+rVV10 its top is crossed far faster than this, and the rate is set by the escape of what leaves.", "reaction_energy_with_the_by_product_adsorbed_eV": {"r²SCAN+rVV10": -0.02, "rev-vdW-DF2": 0.06, "optB88-vdW": 0.09, "spread": "0.11 eV"}, "reaction_energy_with_the_by_product_in_the_gas_eV": {"r²SCAN+rVV10": 1.66, "optB88-vdW": 1.86}, "vibrations": "calculated", "log10_rate_per_molecule_per_second": {"r²SCAN+rVV10": [-7.4], "rev-vdW-DF2": [-6.9, -3.4, -1.2], "optB88-vdW": [-9.4, -5.4, -2.8]}}, "notes_on_the_results": {"doubts": ["The program warned of the cell with 4 molecules (density in vacuum).", "The program warned of the cell with 5 molecules (density in vacuum).", "The program warned of the cell with 6 molecules (density in vacuum).", "The program warned of the cell with 7 molecules (density in vacuum).", "The program warned of the cell with 8 molecules (density in vacuum).", "The program warned of the cell with 9 molecules (density in vacuum).", "The program warned of the layer with a hole (density in vacuum)."]}}, "Al₂O₃": {"form": "a layer of C₆H₆N from aniline, held by N–Al bonds, in place of some of the face's OH (aniline + OH* → C₆H₆N* + H₂O)", "molecules_in_the_cell": 5, "bonds_to_the_face": {"N–Al": {"for_each_molecule": 1.4, "mean_Å": 1.93}}, "hydrogen_bonds": {"the face's O–H to its N": {"for_each_molecule": 0.4, "mean_Å": 2.1}}, "share_of_the_face_hidden_from_above": 0.94, "widest_opening_from_above_Å": 1.5, "widest_opening_with_one_missing_Å": 2.7, "face's_protons_left_in_the_cell": {"O–H": 3}, "energy_of_adding_the_first_eV": {"r²SCAN+rVV10": 0.14, "rev-vdW-DF2": 0.19, "optB88-vdW": 0.05, "HSE06-D3(BJ)": -0.06, "ωB97M-V": 0.06, "spread": "0.25 eV (179%)"}, "loss_by_heat": {"equation": "C₆H₆N* + H* → aniline", "doubts": ["Some of these results are doubtful; see the notes after them."], "note": "In r²SCAN+rVV10 its top is crossed far faster than this, and the rate is set by the escape of what leaves.", "reaction_energy_with_the_by_product_adsorbed_eV": {"r²SCAN+rVV10": -0.53, "rev-vdW-DF2": -0.49, "optB88-vdW": -0.52, "HSE06-D3(BJ)": -0.57, "ωB97M-V": -0.64, "spread": "0.15 eV (28%)"}, "reaction_energy_with_the_by_product_in_the_gas_eV": {"r²SCAN+rVV10": 1.11, "rev-vdW-DF2": 1.03, "optB88-vdW": 1.32, "HSE06-D3(BJ)": 1.11, "ωB97M-V": 1.23, "spread": "0.29 eV (26%)"}, "vibrations": "calculated", "log10_rate_per_molecule_per_second": {"r²SCAN+rVV10": [4.2, 7.5, 9.5], "rev-vdW-DF2": [5.4, 8.4, 10.2], "optB88-vdW": [6.0, 8.3], "HSE06-D3(BJ)": [3.9, 7.2, 9.2], "ωB97M-V": [2.1, 5.8, 8.1]}, "notes_on_the_results": {"doubts": ["The layer is crowded, in that its weakest molecule gains 0.3 eV less than a lone one in r²SCAN+rVV10. Any one molecule's loss can relieve that, so a fast loss may only thin the layer."]}}, "loss_by_H₂": {"equation": "C₆H₆N* + H₂ → aniline + H*", "doubts": ["Some of these results are doubtful; see the notes after them."], "reaction_energy_with_the_by_product_in_the_gas_eV": {"r²SCAN+rVV10": 1.55, "rev-vdW-DF2": 1.4, "optB88-vdW": 1.68, "HSE06-D3(BJ)": 1.52, "ωB97M-V": 1.68, "spread": "0.28 eV (18%)"}, "vibrations": "calculated", "log10_rate_per_molecule_per_second": {"r²SCAN+rVV10": [-12.8, -9.1, -6.8], "rev-vdW-DF2": [-12.7, -9.0, -6.7], "optB88-vdW": [-12.9, -9.2, -6.8], "HSE06-D3(BJ)": [-13.0, -9.3, -6.9], "ωB97M-V": [-14.3, -10.2, -7.7], "spread": [1.2, 1.0]}, "notes_on_the_results": {"doubts": ["The layer is crowded, in that its weakest molecule gains 0.3 eV less than a lone one in r²SCAN+rVV10. Any one molecule's loss can relieve that, so a fast loss may only thin the layer."]}}, "notes_on_the_results": {"doubts": ["At 200 °C, with the inhibitor at 100 Pa and what it gives off at 0.1 Pa, this layer's free energy is about 1.2 eV a cell above that of the clean face, by r²SCAN+rVV10 and a lone molecule's thermal terms. So it would fill only with more of the inhibitor, or less of that gas."]}}}, "precursor_on_a_full_layer": {"TiN(100)": {"cell": "1.78 nm², with 264 atoms in the slab and its layer, 2×2 k-points and a cutoff of 510 eV", "doubts": ["Some of these results are doubtful; see the notes after them."], "whole_molecule": {"held_by": "the charge that it has traded with the surface, with no bond or hydrogen bond, going by distances", "shortest_distances_Å": {"its Cl to an inhibitor's H": 2.71}, "bader_charge_of_the_bound_molecule_e": -0.47, "binding_energy_eV": {"r²SCAN+rVV10": -0.82, "rev-vdW-DF2": -0.69, "optB88-vdW": -0.88, "spread": "0.19 eV (23%)"}, "vibrations": "estimated", "desorption": {"log10_prefactor_per_second_at_400_C": 17.0, "log10_rate_constant_per_second": {"r²SCAN+rVV10": [10.4, 11.9, 12.8], "rev-vdW-DF2": [11.7, 12.9, "at once"], "optB88-vdW": [9.8, 11.5, 12.4], "spread": [1.9, 1.4, null]}}}, "notes_on_the_results": {"doubts": ["The bound precursor is partly or wholly an ion, with no bond to the face or the layer. Such ions repel, so this binding holds only for about one to a cell, and doesn't show that they would fill the sites. No hybrid checked that transfer of charge, which semilocal functionals tend to overstate."]}}, "Al₂O₃": {"note": "These take the layer as given, though r²SCAN+rVV10 doesn't show it to stay at 250 or 400 or 550 °C.", "cell": "1.11 nm², with 166 atoms in the slab and its layer, 1×1 k-points and a cutoff of 540 eV", "not_searched": ["The clean face's reaction WCl₅ → WCl₄* + Cl* wasn't searched here."], "whole_molecule": {"held_by": "no bond or hydrogen bond, going by distances", "shortest_distances_Å": {"its Cl to an inhibitor's H": 2.82}, "height_of_its_W_above_the_undisturbed_layer's_highest_heavy_atom_Å": 3.0, "bader_charge_of_the_bound_molecule_e": -0.18, "binding_energy_eV": {"r²SCAN+rVV10": -0.44, "rev-vdW-DF2": -0.42, "optB88-vdW": -0.59, "HSE06-D3(BJ)": -0.5, "spread": "0.17 eV (39%)"}, "vibrations": "estimated", "desorption": {"log10_rate_constant_per_second": {"r²SCAN+rVV10": ["at once", "at once", "at once"], "rev-vdW-DF2": ["at once", "at once", "at once"], "optB88-vdW": [12.3, "at once", "at once"], "HSE06-D3(BJ)": ["at once", "at once", "at once"]}}}, "fastest_reaction_by_r²SCAN+rVV10_at_400_C": {"equation": "[C₆H₆N]* + WCl₅ → Cl* + [C₆H₆N]WCl₄, where the inhibitor's group is in square brackets", "sort": "an attack at the N that anchors the inhibitor, with a ligand going to the face's Al", "lengths_at_its_top_Å": {"W–Cl, parting": 3.23, "W–N, forming": 2.16, "Cl–Al, forming": 2.54}, "reaction_energy_with_the_by_product_in_the_gas_eV": {"r²SCAN+rVV10": -0.76, "rev-vdW-DF2": -0.76, "optB88-vdW": -0.6, "HSE06-D3(BJ)": -0.78, "spread": "0.18 eV (24%)"}, "desorption_barrier_of_the_by_product_eV": "The products lie under 0.1 eV higher apart than where the path ended, which may be a strained state.", "vibrations": "estimated", "log10_prefactor_per_second_at_400_C": 12.1}}}, "precursor_on_a_layer_with_one_molecule_missing": {"TiN(100)": {"cell": "1.78 nm², with 251 atoms in the slab and its layer, 2×2 k-points and a cutoff of 510 eV", "doubts": ["Some of these results are doubtful; see the notes after them."], "not_searched": ["No further reaction was searched, since in the learned potential the precursor reacts freely with the face itself."], "whole_molecule": {"held_by": "the charge that it has traded with the surface, with no bond or hydrogen bond, going by distances", "shortest_distances_Å": {"its Cl to an inhibitor's H": 2.8}, "height_of_its_W_above_the_undisturbed_layer's_highest_heavy_atom_Å": 1.7, "bader_charge_of_the_bound_molecule_e": -0.57, "binding_energy_eV": {"r²SCAN+rVV10": -1.09, "rev-vdW-DF2": -0.86, "optB88-vdW": -1.11, "spread": "0.25 eV (23%)"}, "vibrations": "estimated", "desorption": {"log10_prefactor_per_second_at_400_C": 17.0, "log10_rate_constant_per_second": {"r²SCAN+rVV10": [7.8, 9.9, 11.2], "rev-vdW-DF2": [10.1, 11.7, 12.6], "optB88-vdW": [7.6, 9.7, 11.0], "spread": [2.5, 2.0]}}}, "notes_on_the_results": {"doubts": ["The bound precursor is partly or wholly an ion, with no bond to the face or the layer. Such ions repel, so this binding holds only for about one to a cell, and doesn't show that they would fill the sites. No hybrid checked that transfer of charge, which semilocal functionals tend to overstate."]}}, "Al₂O₃": {"note": "These take the layer as given, though r²SCAN+rVV10 doesn't show it to stay at 250 or 400 or 550 °C.", "cell": "1.11 nm², with 155 atoms in the slab and its layer, 1×1 k-points and a cutoff of 540 eV", "doubts": ["Some of these results are doubtful; see the notes after them."], "not_searched": ["The clean face's reaction WCl₅ → WCl₄* + Cl* wasn't searched here."], "whole_molecule": {"held_by": "no bond or hydrogen bond, going by distances", "shortest_distances_Å": {"its W to an inhibitor's C": 2.76}, "height_of_its_W_above_the_undisturbed_layer's_highest_heavy_atom_Å": 1.0, "bader_charge_of_the_bound_molecule_e": -0.16, "binding_energy_eV": {"r²SCAN+rVV10": -0.68, "rev-vdW-DF2": -0.56, "optB88-vdW": -0.81, "HSE06-D3(BJ)": -0.8, "spread": "0.25 eV (37%)"}, "vibrations": "estimated", "desorption": {"log10_prefactor_per_second_at_400_C": 16.7, "log10_rate_constant_per_second": {"r²SCAN+rVV10": [11.5, 12.6, "at once"], "rev-vdW-DF2": [12.6, "at once", "at once"], "optB88-vdW": [10.2, 11.7, 12.6], "HSE06-D3(BJ)": [10.3, 11.7, 12.6], "spread": [null, null]}}}, "fastest_reaction_by_r²SCAN+rVV10_at_400_C": {"equation": "[C₆H₆N]* + WCl₅ → Cl* + [C₆H₆N]WCl₄, where the inhibitor's group is in square brackets", "sort": "an attack at the N that anchors the inhibitor, with a ligand going to the face's Al", "lengths_at_its_top_Å": {"W–Cl, parting": 2.51, "W–N, forming": 3.04, "Cl–Al, forming": 3.67}, "reaction_energy_with_the_by_product_in_the_gas_eV": {"r²SCAN+rVV10": -0.5, "rev-vdW-DF2": -0.48, "optB88-vdW": -0.32, "HSE06-D3(BJ)": -0.53, "spread": "0.21 eV (42%)"}, "vibrations": "calculated and estimated", "log10_prefactor_per_second_at_400_C": 10.8, "notes_on_the_results": {"doubts": ["In the learned potential its products didn't keep the equation's bonds while they lay together on the surface, so only their energy apart is given."]}}, "other_reactions": [{"equation": "O–H* + WCl₅ → O–WCl₄* + HCl", "doubts": ["Some of these results are doubtful; see the notes after them."], "r²SCAN+rVV10": {"reaction_energy_with_the_by_product_in_the_gas_eV": 0.65}, "notes_on_the_results": {"doubts": ["Its saddle wasn't followed down to the reactants and the products.", "The search drew one of the face's own O atoms 2.5 Å up, and the energies include that. No barrier to that was calculated.", "The search drew one of the face's own O atoms 2.8 Å up in the products, and the energies include that. No barrier to that was calculated.", "Other bonds changed too, or an inhibitor was pushed up, and the energies include that."]}}], "notes_on_the_results": {"doubts": ["D3's coefficients for W switch near these structures, by a step of about 0.10 eV for each such atom, so HSE06-D3(BJ)'s values are less sure."]}}}, "comparison": {"about": "These are calculated steps on ideal slabs, and no forecast of whether or where a film grows, even where the methods agree. A rule that we built on such steps called 22 of 50 published cases of selective deposition rightly (44%), where always saying “no selectivity” gets 25. What follows comes from the same states as the rates above. The precursor's uptake is how often an empty site gains it for at least a second. Where the bound molecule stays that long, every collision is assumed to count, less any that a calculated saddle before that state turns back. Otherwise it's the collisions times the chance of its likeliest reaction that leaves its central atom there. It has a range where a product can fall back or carry that atom off, or where the whole molecule, if it ignored its neighbours, would fill most sites but leaves within a second, as the further step that uses that state up takes a second or no time. Where r²SCAN+rVV10 has a by-product leave within that second, its calculated exit is the further step, and gives no range. By our own criterion the inhibitor stays where a lone molecule takes the layer's form within 100 s at 100 Pa, and then can't return to the gas within a second. A form that loses an H to a metal, or an acidic one to a bare metallic nitride's N or a metal's adsorbed O (whose hop to the metal is assumed), stays instead unless it's over 0.2 eV uphill in free energy, with that H adsorbed or gone as H₂ at 0.1 Pa, and always where we lack the H's energy. The layer is then taken to be complete, unless heat removes one of its molecules, or takes one over the top of a scission on a metal (other than a β hydrogen's), within a second, which may only thin it, and the precursor then has no rate. Nor has it where a form that wouldn't last crosses such a top, or loses one of two fragments other than H, sooner than it returns to the gas. Otherwise, where no form stays the surface is taken to be clean, though a few molecules may still break there, and where only another form does, whose layer wasn't calculated, the precursor has no rate. A layer is full by our own cut-off on what a further molecule gains, and a missing molecule's site is as it was before the inhibitor came. Further bonds, cross-links and reactions of a molecule's leftover ligands are left out, and only a few sorts of loss were searched. A form that has given off a by-product is assumed not to return, though on a hydroxylated oxide it might, by taking a neighbouring OH's proton.", "the_inhibitor's_fate": {"TiN(100)": {"note": "These leave out its decomposition, which has no calculated rate.", "r²SCAN+rVV10": ["stays unless it decomposes", "stays unless it decomposes", "stays unless it decomposes"], "rev-vdW-DF2": ["stays unless it decomposes", "stays unless it decomposes", "stays but may not fill its layer"], "optB88-vdW": ["stays unless it decomposes", "stays unless it decomposes", "stays unless it decomposes"]}, "Al₂O₃": {"r²SCAN+rVV10": ["thins or decomposes", "thins or decomposes", "thins or decomposes"], "rev-vdW-DF2": ["reacts too slowly to stay", "thins or decomposes", "thins or decomposes"], "optB88-vdW": ["thins or decomposes", "thins or decomposes", "thins or decomposes"], "HSE06-D3(BJ)": ["thins or decomposes", "thins or decomposes", "thins or decomposes"], "ωB97M-V": ["reacts too slowly to stay", "thins or decomposes", "thins or decomposes"]}}, "log10_of_the_precursor's_uptake_on_TiN(100)_over_that_on_Al₂O₃": {"without the inhibitor": {"r²SCAN+rVV10": [0.0, 0.0, 0.0], "rev-vdW-DF2": [0.0, 0.0, 0.0], "optB88-vdW": [0.0, 0.0, 0.0], "spread": [0.0, 0.0, 0.0]}}, "at_400_C": {"the inhibitor": "By r²SCAN+rVV10, on TiN(100) the inhibitor stays unless it decomposes, and on Al₂O₃ it thins or decomposes. On TiN(100) the layer's form lasts only if the H that it loses is carried off. On TiN(100) no rate is given for the layer's loss by heat. On Al₂O₃ heat removes a better-held molecule of the layer in about 10^-7 s (C₆H₆N* + H* → aniline, +1.1 eV). What that leaves can differ from the calculated gap.", "without the inhibitor": "By r²SCAN+rVV10, on TiN(100) the precursor binds by 5.8 eV and stays, and is assumed to be taken up at every collision, which is an upper limit, as any barrier on its way in is left out. On Al₂O₃ the precursor binds by 2.7 eV and stays, and is assumed to be taken up at every collision, which is an upper limit, as any barrier on its way in is left out. Its calculated uptake is within tenfold on the two by all 3 methods. It's over 1 s⁻¹ on both by all 3 methods."}}, "run_times": {"about": "Measured hours of all the calculations that this pair draws on, most of which other records share. A card is a GPU.", "programs": ["dft", "dft", "PET-MAD-S 1.6.0", "simple-dftd3 1.7"], "r²SCAN+rVV10": {"core_hours": 1614.62}, "rev-vdW-DF2": {"core_hours": 181.87}, "optB88-vdW": {"core_hours": 175.28}, "HSE06-D3(BJ)": {"core_hours": 42.85, "card_hours": 0.12}, "ωB97M-V": {"core_hours": 25.96, "card_hours": 0.18}, "searches, and other runs": {"core_hours": 1037.29, "card_hours": 0.3}}}